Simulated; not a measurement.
{"formula": "NiZr6N3", "space_group": "P2_1/m", "property": "relaxed structure and formation energy", "method": {"name": "r²SCAN", "program": "dft", "known_error": "On compounds other than oxides and halides in our tests, it missed measured formation enthalpies by 0.06 eV per atom and volumes by 1.6% on average. Its competing phases and elements may have used any of our builds. Put on one zero, their energies agreed within 0.13 meV per atom in nine of ten, but about one magnetic run in fifty ended in another state."}, "notes": ["A learned potential took the relaxation's first steps, and DFT finished it. No distortion of lower symmetry was looked for, except any that an order of spins or orbitals brings, so the crystal may be unstable against one.", "The hull is built from a list of measured and predicted phases of these elements, in the same method. Most of those were relaxed by a learned potential and then loosely by DFT, which in a few left the potential's cell as it was.", "In our tests the cohesive energies of 22 transition metals missed by 0.4 eV per atom on average, and a compound carries its elements' errors in proportion.", "The states at the Fermi level are averaged over about 0.1 eV.", "A label such as Zr1 counts that element's sites, in the structure's order.", "Our list of phases has no other structure of this formula, so none was compared."], "values": {"formation_energy_eV_per_atom": -1.236, "energy_above_hull_meV_per_atom": 93, "cohesive_energy_eV_per_atom": 6.55, "band_gap_eV": 0.0, "states_at_fermi_level_per_eV_per_atom": 0.48, "unenhanced_sommerfeld_coefficient_mJ_per_K2_per_mol_of_atoms": 1.14, "density_g_per_cm3": 6.96, "volume_Å3_per_atom": 15.47, "magnetic_order": "none", "dimensions_of_bonding": 3, "is_polar": false, "nearest_neighbours_Å": {"Zr–N": 2.22, "Ni–Zr": 2.51}, "neighbours": {"Ni": "8 Zr at 2.51 to 3.09 Å", "Zr1": "4 N (2 at 2.25, 1 at 2.36 and 1 at 2.42 Å), 2 Ni at 2.99 Å and 11 Zr at 3.11 to 3.46 Å", "Zr2": "3 N (1 at 2.24 and 2 at 2.27 Å), 1 Ni at 3.09 Å and 11 Zr at 3.10 to 3.29 Å", "Zr3": "3 N (2 at 2.26 and 1 at 2.32 Å) and 12 Zr at 3.14 to 3.42 Å", "Zr4": "3 N (1 at 2.25 and 2 at 2.28 Å), 2 Ni at 2.63 Å and 10 Zr at 3.13 to 3.32 Å", "Zr5": "3 N (2 at 2.31 and 1 at 2.35 Å) and 12 Zr at 3.10 to 3.42 Å", "Zr6": "2 N at 2.22 Å (95° apart), 3 Ni (1 at 2.51 and 2 at 2.94 Å) and 10 Zr at 3.13 to 3.40 Å", "N1 and N3": "6 Zr at 2.22 to 2.42 Å [NZr₆ octahedron, angles 84 to 95°]", "N2": "6 Zr at 2.24 to 2.28 Å [NZr₆ octahedron]"}, "shortest_distances_of_other_pairs_Å": {"Ni–Ni": 3.27}, "lowest_mixture_of_other_formulas": [{"formula": "Zr3NiN", "space_group": "Cmcm", "share_of_atoms": 0.5, "formation_energy_eV_per_atom": -1.049, "structure_is_from": "Alexandria"}, {"formula": "Zr6N5", "space_group": "C2/m", "share_of_atoms": 0.275, "formation_energy_eV_per_atom": -1.797, "structure_is_from": "Alexandria"}, {"formula": "Zr2N", "space_group": "P4_2/mnm", "share_of_atoms": 0.225, "formation_energy_eV_per_atom": -1.38, "structure_is_from": "the Materials Project"}], "energy_above_that_mixture_meV_per_atom": 93}, "structure": {"cell": {"a": 9.826, "b": 3.272, "c": 10.288, "beta": 110.73}, "sites": [["Ni", "2e", 0.1255, 0.25, 0.3862], ["Zr", "2e", 0.032, 0.25, 0.8656], ["Zr", "2e", 0.2676, 0.25, 0.1622], ["Zr", "2e", 0.4326, 0.25, 0.7219], ["Zr", "2e", 0.6517, 0.25, 0.5614], ["Zr", "2e", 0.6607, 0.25, 0.0615], ["Zr", "2e", 0.8657, 0.25, 0.3732], ["N", "2e", 0.224, 0.25, 0.7782], ["N", "2e", 0.461, 0.25, 0.3603], ["N", "2e", 0.8581, 0.25, 0.9837]], "relaxed_in": "r²SCAN", "before_relaxation": {"source": "a calculated one from the Alexandria database", "space_group": "P2_1/m", "cell": {"a": 9.889, "b": 3.288, "c": 10.329, "beta": 110.66}, "sites": [["Ni", "2e", 0.1257, 0.25, 0.3858], ["Zr", "2e", 0.0335, 0.25, 0.8664], ["Zr", "2e", 0.2652, 0.25, 0.1631], ["Zr", "2e", 0.4342, 0.25, 0.7236], ["Zr", "2e", 0.6499, 0.25, 0.5592], ["Zr", "2e", 0.661, 0.25, 0.0606], ["Zr", "2e", 0.8644, 0.25, 0.3731], ["N", "2e", 0.2257, 0.25, 0.7792], ["N", "2e", 0.4595, 0.25, 0.3587], ["N", "2e", 0.8574, 0.25, 0.9823]]}}, "notes_on_the_results": {"notes": ["Through its 2 to 4 N, each Zr shares edges with 1 to 5 Zr, and corners with 8 to 13 Zr (Zr–N–Zr 84 to 179°). That count leaves out Ni.", "The formation energy is relative to ferromagnetic fcc Ni, ω-Zr (lower in r²SCAN than its usual form) and N₂ molecules.", "No lower state came from starting with parallel or opposed spins."]}, "run_times": {"relaxation_and_ground_state": ["The learned potential PET-OMat, first guess at the structure, which DFT may not use (20 atoms): 9 s on 4 vCPUs (AMD EPYC).", "r²SCAN single point (20 atoms, 36 k-points, spin-polarised): 87 s on 4 vCPUs (Intel Xeon).", "r²SCAN single point, 13 runs: from 9 s (20 atoms, 108 k-points, light settings) to 51 s (40 atoms, 60 k-points, spin-polarised, light settings) on 16 vCPUs, summing to 6.0 min.", "r²SCAN relaxation (20 atoms, 140 k-points, 7 steps): 15 s on 16 vCPUs (AMD EPYC).", "r²SCAN single point with band energies (20 atoms, 144 k-points, bands at 188 k-points): 15 s on 16 vCPUs (AMD EPYC).", "Together these used 1.8 vCPU-hours."]}}